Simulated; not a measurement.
{"formula": "Cs2PuO2Cl4", "space_group": "C2/m", "property": "electric field gradients and quadrupole couplings", "method": {"name": "r²SCAN+U (U = 1 eV on Pu)", "program": "dft", "known_error": "In our tests on 74 crystals, none a known magnet or with a U, 83 quadrupole couplings lay typically 10% from the measured ones, but small ones can be far off, and in four salts with nearly degenerate d orbitals Fe's Mössbauer splittings were mostly 1.6 to 3 times too large."}, "notes": ["The gradients are for atoms at rest. Vzz is the tensor's principal value of largest size. A coupling is the size of eQVzz/h, for the isotope's tabulated quadrupole moment Q (Stone, IAEA, INDC(NDS)-0833, 2021).", "Spin–orbit coupling is left out, which can move the gradients at and beside Pu. In our tests it moved some heavy elements' by next to nothing, and Bi's in Bi₂Se₃ by over half.", "The gradients are those of the magnetic state, whose order, uneven filling of the orbitals or slight distortion can give a site a gradient or an asymmetry that the structure's symmetry forbids. Where it makes a site's atoms differ, the largest is given. An NQR line leaves out the hyperfine field of that order, which would split it.", "The remaining notes are on the crystal's structure and ground state.", "r²SCAN+U can choose the wrong magnetic order, or give one to a crystal that really has none."], "caution": "Some of these results are doubtful; see the notes after them.", "structure": {"cell": {"a": 11.962, "b": 7.774, "c": 5.85, "beta": 97.57}, "sites": [["Cs", "4i", 0.3406, 0, 0.6928], ["Pu", "2a", 0, 0, 0], ["O", "4i", 0.1099, 0, 0.2261], ["Cl", "8j", 0.1022, 0.2502, 0.7895]], "relaxed_in": "r²SCAN+U (U = 1 eV on Pu)", "starting_structure": "a measured one from the Crystallography Open Database"}, "values": {"sites": {"Cs": {"Vzz_1e21_V_per_m2": -2.59, "asymmetry": 0.32, "isotope": "133Cs", "quadrupole_coupling_size_MHz": 0.215, "highest_NQR_line_MHz": 0.046}, "Pu": {"Vzz_1e21_V_per_m2": null}, "O": {"Vzz_1e21_V_per_m2": 2.97, "asymmetry": 0.07, "isotope": "17O", "quadrupole_coupling_size_MHz": 1.84, "highest_NQR_line_MHz": 0.55}, "Cl": {"Vzz_1e21_V_per_m2": 5.88, "asymmetry": 0.92, "Vzz_axis": "towards a neighbouring Pu", "isotope": "35Cl", "quadrupole_coupling_size_MHz": 11.6, "highest_NQR_line_MHz": 6.57}}}, "ground_state": {"method": "r²SCAN+U", "program": "dft", "energy_above_hull_meV_per_atom": 0, "magnetic_order": "ferromagnetic", "kind_of_order_is_decided_in_this_method": false}, "notes_on_the_results": {"notes": ["In 10²¹ V/m², Vzz comes out as +124 (asymmetry 0.09) at Pu. That isn't given as a value, since the f shell may be partly filled, and this calculation can't be relied on for which of its orbitals are filled.", "By Löwdin's projections, Cl's p orbital along the axis of Vzz holds 1.73 electrons, and the two across it 1.83 each on average. These counts move charge from anions to cations, so they compare only between sites with like neighbours, and to about 0.03 electron. In our tests an imbalance of under 0.2 electron followed the gradient poorly.", "Where the asymmetry is near 1, Vzz's sign and axis say little.", "The remaining notes are on the crystal's structure and ground state.", "The ground state's moments on plutonium are the spins alone, without the orbital moments that spin–orbit coupling brings. The real moments on plutonium, and their order, may be quite different, or they may vanish.", "The magnetic order is undecided, since the lowest states are too close to rank with confidence.", "The gap depends on the order: in r²SCAN+U and on the same k-points, another state, with opposed spins and no net moment, has a gap that is 0.08 eV wider.", "The electrons with a U may settle in several states, and this is the lowest that a search found in this cell."]}, "run_times": {"this_property": ["r²SCAN+U single point with electric field gradients (9 atoms, 192 k-points, spin-polarised): 30 s on 16 vCPUs (AMD EPYC).", "r²SCAN+U single point (9 atoms, 192 k-points, spin-polarised): 28 s on 16 vCPUs (AMD EPYC).", "Together these used 15 vCPU-minutes."]}}